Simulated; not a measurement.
{"formula": "NaCaAlF6·H2O", "space_group": "P2_1/c", "property": "electric field gradients and quadrupole couplings", "method": {"name": "r²SCAN", "program": "dft", "known_error": "In our tests on 74 crystals, 83 quadrupole couplings of various elements lay typically 10% from the measured ones, and within 25% four times in five, though small ones can be far off."}, "notes": ["The gradients are for atoms at rest. Vzz is the tensor's principal value of largest size. A coupling is the size of eQVzz/h, for the isotope's tabulated quadrupole moment Q (Stone, IAEA, INDC(NDS)-0833, 2021). A site's number counts its element's sites in the structure's order.", "Our tests had no ²H. Where water or a CH₃, NH₃ or NH₄ group turns, a measured coupling is an average, and can be far smaller.", "The remaining notes are on the crystal's structure and ground state.", "The gap of a halide in r²SCAN is typically 25 to 35% too narrow, by our tests."], "caution": "Some of these results are doubtful; see the notes after them.", "values": {"sites": {"Na": {"Vzz_1e21_V_per_m2": 0.83, "asymmetry": 0.57, "isotope": "23Na", "quadrupole_coupling_size_MHz": 2.08, "highest_NQR_line_MHz": 1.1}, "Ca": {"Vzz_1e21_V_per_m2": 0.64, "asymmetry": 0.9, "isotope": "43Ca", "quadrupole_coupling_size_MHz": 0.635, "highest_NQR_line_MHz": 0.124}, "Al": {"Vzz_1e21_V_per_m2": 0.43, "asymmetry": 0.86, "Vzz_axis": "towards a neighbouring F", "isotope": "27Al", "quadrupole_coupling_size_MHz": 1.54, "highest_NQR_line_MHz": 0.416}, "O": {"Vzz_1e21_V_per_m2": -13.6, "asymmetry": 0.82, "isotope": "17O", "quadrupole_coupling_size_MHz": 8.39, "highest_NQR_line_MHz": 2.29}, "H1": {"Vzz_1e21_V_per_m2": 3.56, "asymmetry": 0.12, "isotope": "2H", "quadrupole_coupling_size_MHz": 0.246, "highest_NQR_line_MHz": 0.192}, "H2": {"Vzz_1e21_V_per_m2": 3.87, "asymmetry": 0.12, "isotope": "2H", "quadrupole_coupling_size_MHz": 0.267, "highest_NQR_line_MHz": 0.208}, "F1": {"Vzz_1e21_V_per_m2": 6.22, "asymmetry": 0.43}, "F2": {"Vzz_1e21_V_per_m2": 7.12, "asymmetry": 0.24}, "F3": {"Vzz_1e21_V_per_m2": 6.55, "asymmetry": 0.02}, "F4": {"Vzz_1e21_V_per_m2": 7.19, "asymmetry": 0.28}, "F5": {"Vzz_1e21_V_per_m2": 6.47, "asymmetry": 0.3}, "F6": {"Vzz_1e21_V_per_m2": 6.35, "asymmetry": 0.2}}}, "structure": {"cell": {"a": 5.546, "b": 5.515, "c": 16.065, "beta": 96.2}, "sites": [["Na", "4e", 0.247, 0.134, 0.2522], ["Ca", "4e", 0.3112, 0.6711, 0.4013], ["Al", "4e", 0.2171, 0.6755, 0.1394], ["O", "4e", 0.2989, 0.1577, 0.0075], ["H", "4e", 0.1926, 0.102, 0.0482], ["H", "4e", 0.2419, 0.1804, 0.4917], ["F", "4e", 0.0524, 0.5344, 0.6256], ["F", "4e", 0.064, 0.0092, 0.3733], ["F", "4e", 0.1825, 0.6984, 0.2504], ["F", "4e", 0.2406, 0.66, 0.0291], ["F", "4e", 0.4034, 0.0909, 0.6595], ["F", "4e", 0.4901, 0.6388, 0.6573]], "relaxed_in": "r²SCAN", "starting_structure": "a measured one from the Crystallography Open Database"}, "ground_state": {"method": "r²SCAN", "program": "dft", "energy_above_hull_meV_per_atom": 0, "magnetic_order": "none"}, "notes_on_the_results": {"notes": ["By Löwdin's projections, Al's p orbital along the axis of Vzz holds 0.38 electrons, and the two across it 0.38 each on average. These counts move charge from anions to cations, so they compare only between sites with like neighbours, and to about 0.03 electron. In our tests an imbalance of under 0.2 electron followed the gradient poorly.", "Where the asymmetry is near 1, Vzz's sign and axis say little."]}, "run_times": {"this_property": ["r²SCAN single point with electric field gradients (48 atoms, 100 k-points): 24 s on 16 vCPUs (AMD EPYC).", "r²SCAN single point (48 atoms, 100 k-points): 36 s on 16 vCPUs (AMD EPYC).", "Together these used 16 vCPU-minutes."]}}